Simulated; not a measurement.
{"formula": "MnZnGa2", "space_group": "P4/mmm", "property": "magnetocrystalline anisotropy and orbital moments", "method": {"name": "r²SCAN with spin–orbit coupling, in the projected form, by second variation, summed by tetrahedra", "program": "dft", "known_error": "On 20 ferromagnetic metals in our tests, given their measured structures and orders, it had the measured easy direction for 16 and the anisotropy constant within a factor of two for 10, but another order can reverse its sign. r²SCAN has no unique form for spins that can tilt. On 60 random magnets with small cells, in the DFT code but with smearing, older PAW data and coarser k-meshes, the spin–orbit part in its multicollinear form, which we trust less, differed from the projected form's by a median of 21%, and had the other sign for 6. In the projected form, second variation came within 10% of self-consistent runs for 56 of the 58 of those that had both."}, "notes": ["The anisotropy is for 0 K, and includes the dipolar energy. We haven't tested the orbital moments against measurements.", "The remaining notes are on the crystal's structure and ground state.", "r²SCAN can give a metal moments that are too large, or that the real one lacks, and can choose the wrong order."], "structure": {"cell": {"a": 3.924, "c": 3.818}, "sites": [["Mn", "1a", 0, 0, 0], ["Zn", "1c", 0.5, 0.5, 0], ["Ga", "2e", 0, 0.5, 0.5]], "relaxed_in": "r²SCAN", "starting_structure": "a calculated one from the Alexandria database"}, "values": {"anisotropy_constant_MJ_per_m3": -0.092, "anisotropy_energy_meV_per_magnetic_atom": -0.034, "easy_plane_at_right_angles_to": "c", "direction_is_clear_of_the_k_point_error": true, "orbital_moments_μB": {"spins along c": {"Mn": 0.016}, "spins along a": {"Mn": 0.015}}}, "ground_state": {"method": "r²SCAN", "program": "dft", "energy_above_hull_meV_per_atom": 18, "magnetic_order": "antiferromagnetic"}, "notes_on_the_results": {"notes": ["In the calculated order, spins are opposed in all of the Mn–Mn pairs at 3.82 Å and in all at 3.92 Å. The real crystal's pattern can be another.", "Spin–orbit coupling is added to the collinear state by second variation. In r²SCAN the spin moments within atomic spheres are Mn ±3.63 μB.", "The spins lie in the plane at right angles to c. Along c they cost 0.0336 meV per magnetic atom more, so K = −0.092 MJ/m³, to within about 0.007 from the k-points and how they are summed.", "In meV per magnetic atom, the energy along a less that along c is made of −0.0307 from spin–orbit coupling in second variation with smearing, +0.0008 from removing the smearing and −0.0037 from the dipolar fields between the atoms (without a sample's shape). Half the change in each element's spin–orbit energy is Mn −0.0029, Zn −0.0133, Ga −0.0145. That splits what two elements cause together equally between them, and would add up to the first part if second order were exact.", "Orbital moments are means over a site's atoms, projected on orthogonalised (Löwdin) atomic orbitals, in second variation, and positive where parallel to the atom's spin.", "The dipolar part is summed over the spin density of the run without spin–orbit coupling. It leaves out each atom's field on itself, taking an atom to be all the points that lie nearest to it.", "In its projected form, r²SCAN sees the spin density only along the direction that is being tested, so a tilt of the spins away from that direction has no exchange field.", "The finest k-mesh has 2,744 points. The directions' energies are summed on it by tetrahedra, which have no smearing but converge more slowly with the k-mesh. The density, the spin and orbital moments and the elements' shares have a Gaussian smearing of 0.1 eV. The PAW data and the cutoff, of 528 eV, are the defaults of the DFT code."]}, "run_times": {"this_property": ["r²SCAN single point (8 atoms, 7×7×7 k-mesh, spin-polarised): 10 s on 4 vCPUs (Intel Xeon).", "NumPy and SciPy, dipolar sum over the spin density: 3 s on 4 vCPUs (Intel Xeon).", "r²SCAN single point with force-theorem magnetic anisotropy, continued from the converged state (8 atoms, 7×7×7 k-mesh, 14×14×14 k-mesh for the non-self-consistent bands, spin-polarised): 2.1 min on 4 vCPUs (Intel Xeon).", "Together these used 9.4 vCPU-minutes."]}}